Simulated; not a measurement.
{"formula": "KNaN", "space_group": "C2/m", "property": "Bader charges", "method": {"name": "r²SCAN+rVV10, with Bader's analysis of the density", "program": "our DFT code", "known_error": "In our tests on over 100 crystals, our DFT code's and VASP's mean charges of an element differed by 0.01 e in the median, and by about 0.3 e at most, in perchlorates, where our DFT code's match a calculation with all the electrons."}, "notes": ["A Bader charge is not an oxidation state: in a salt it's usually smaller, and in an alloy it also counts how the atoms share the space.", "Our own script averages the atoms' charges, and gives any maximum of the density on a bond between two like atoms of a non-metal or metalloid to those atoms.", "Electrons between the atoms, as in an electride, count as an atom's unless the density has a maximum there.", "The remaining notes are on the crystal's structure and ground state.", "r²SCAN+rVV10 can give a metal moments that are too large, or that the real one lacks, and can choose the wrong order."], "values": {"mean_charges_e": {"K": 0.75, "Na": -0.17, "N": -0.57}, "mean_basin_volumes_Å3": {"K": 23.8, "Na": 46.8, "N": 17.3}}, "structure": {"cell": {"a": 25.909, "b": 3.514, "c": 3.878, "beta": 95.44}, "sites": [["K", "4i", 0.0639, 0, 0.1379], ["Na", "4i", 0.3019, 0, 0.2829], ["N", "4i", 0.4836, 0, 0.3792]], "relaxed_in": "r²SCAN+rVV10", "starting_structure": "a calculated one from the Alexandria database"}, "ground_state": {"method": "r²SCAN+rVV10", "program": "our DFT code", "energy_above_hull_meV_per_atom": 33, "magnetic_order": "antiferromagnetic"}, "run_times": {"this_property": ["Our DFT code, r²SCAN+rVV10 single point with Bader charges (12 atoms, 324 k-points, spin-polarised): 67 s on 16 vCPUs (Intel Xeon)."]}}